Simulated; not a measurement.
{"property": "formation energy and charge levels of a defect in a 2D semiconductor or insulator", "host": "monolayer SnO (litharge type)", "formula": "SnO", "defect": "an adatom of C", "symbol": "C_ad", "series": ["Adatoms on monolayer SnO, with what is put in changing", "Monolayers with C as an adatom, with the host changing"], "method": "Plane-wave PAW DFT in our DFT code, on a free-standing monolayer that repeats only in its plane, with no symmetry and no vibrations. r²SCAN+rVV10 made 144 rough relaxations in a cell of 64 sites at one k-point, from different sites, remade bonds, random moves and net spins, and from the lowest neutral shapes among 120 relaxations in a learned potential. The search had no starts from the learned potential PET-MAD. In 3,051 other cases its starts gave a neutral form over 0.1 eV (4% of a typical gap) below the other first starts' in 1.0%, and such a form of another defect in 2.4%. That test covered only neutral states. r²SCAN+rVV10 relaxed the lowest few at each charge in the main cell of 100 sites at Γ, and HSE06, which has no dispersion here, relaxed the lowest few of those, and each charge's shape at the next. r²SCAN+rVV10 also tried HSE06's lowest. rev-vdW-DF2 relaxed only r²SCAN+rVV10's lowest, or failing that HSE06's. Each of these three functionals has its own lattice, which is held. Forces were brought under 0.025 eV/Å. The charges from −2 to +2 were tried. The screened hybrid is a single point on HSE06's structure. It is r²SCAN with a share of exact exchange that follows the sheet's calculated screening, from 21% at short range to 100% at long range. Spin–orbit coupling is only in the values that name it, which are single points with any moment along the normal. Each listed charge's lowest state in the main cell was tested by our DFT code's search for lower electronic states. A charged cell is corrected to a lone defect by our own form of the dielectric-slab correction (after Komsa and others, Phys. Rev. X 4, 031044), with r²SCAN+rVV10's static polarisabilities and the far atoms' potentials.", "lab_check_and_known_error": "This kind missed its lab check for levels, sites and ionisation energies, and passed it for the type of doping. The levels were measured by tunnelling in Mo and W dichalcogenides on substrates, while these sheets are free, and are themselves uncertain by 0.1 to 0.35 eV. With spin–orbit shifts added, HSE06's one-electron levels missed 21 measured depths by 0.30 eV on average (14% of the gap, against a mark of 10%), mostly by being shallower, and ordered 87% of clearly different pairs rightly. Its charge transition levels missed 12 by 0.29 eV (15%), the screened hybrid's by 0.27 (14%), and both ordered only 55% rightly. HSE06 had the measured type of doping in 24 of 26 cases, and the site, shape or spin in 10 of 14, some of them measured on thicker crystals, and two hosts' ionisation energies missed by 3% on average. Before doubtful measurements were set aside those were 25 of 29, 10 of 15 and, for three hosts, 6%. No formation energy was checked against a measurement. In r²SCAN+rVV10, and mostly in Mo and W dichalcogenides, a cell about twice as large moved formation energies and levels by 0.02 eV on average (under 1% of the mean energy or gap), though a shallow carrier's can move by 0.2. In that functional VASP repeated 49 formation energies to 0.02 eV on average (0.7% of their mean size), and 99 levels to under 0.01 eV (0.3% of the gap). In 59 cases from across this kind, a search with three times the starts found an HSE06 state that was over 0.1 eV lower (4% of a typical gap) at 10 of 195 charges, by up to 0.85 eV, though at none in a Mo or W dichalcogenide.", "definitions": "A defect counts as named while its guests stay near their sites and no other atom leaves its own by most of a bond. Other defects of the same atoms, such as swaps, weren't searched in full. Charge transition levels are thermodynamic, between the lowest shapes and spins found at each charge, and include the weakly screened energy of charging a sheet in vacuum. Of the band gaps, only the screened hybrid's and G₀W₀'s have that energy too, so a level just beyond another method's edge (a negative depth) can be inside a free sheet's gap. The screened hybrid's depths can be a few tenths of an eV too large, as its gap is mostly wider than G₀W₀'s and lacks spin–orbit coupling. A substrate or a dielectric would narrow the gap, and make donors and acceptors shallower. A carrier spreads over the cell if its mean weight on the outer half of the atoms is over 60% of that on all. A charge that is only such a carrier isn't counted, and a method that doesn't hold a charge has no value for its levels. A defect that is positive at mid-gap acts as a donor, and one that is negative as an acceptor, while a neutral one may still be a deep trap. There two charges are given where a level lies within 0.1 eV, and a neutral defect's spread carrier counts as given up. The screening length is 2π times the in-plane polarisability. One-electron levels are Kohn–Sham eigenvalues above that method's valence band, aligned by the far atoms with no charge correction. They're among the ten bands on either side of the last filled one, less those that spread over the cell. Without spin or spin–orbit coupling each holds two electrons. HSE06's solid reservoirs have r²SCAN+rVV10's cells, which are scaled to its own minimum unless they hold layers, chains or molecules. In a limit that is rich in one of the host's elements, the monolayer sets the other's, and no further compound is considered. A method in which the monolayer is unstable against its elements has no such limits. Heights count from the bent sheet, and nearest atoms are in Å from the defect's middle, with z along the normal. Moments are Hirshfeld's. A small v is a vacancy.", "notes": ["The defects' structures include a slight distortion of the whole sheet.", "In HSE06 and r²SCAN+rVV10 neutral C_ad is metastable, since the same atoms are lower as another defect, which is described at the end. No barrier between them was calculated, and no other neutral value is of that form.", "C_ad(0) has another spin within 0.05 eV in HSE06, so its spin is undecided.", "At the charge +2 the atoms ended in HSE06 as another defect than when neutral, or didn't settle, so the levels and the stable charges leave it out.", "At the charge -1 the atoms ended as another defect than HSE06's, or didn't settle, in r²SCAN+rVV10, rev-vdW-DF2 and r²SCAN+rVV10 with spin–orbit coupling, so those values are left out.", "At the charge -2 the atoms ended in HSE06 as another defect than when neutral, or didn't settle, so the levels and the stable charges leave it out."], "host_values": {"lattice_constants_Å": {"HSE06": [3.778], "r²SCAN+rVV10": [3.755], "rev-vdW-DF2": [3.815]}, "bonds_in_HSE06_Å": {"Sn–O": [2.22]}, "band_gap_eV": {"HSE06": 3.99, "screened hybrid": 5.62, "r²SCAN+rVV10": 3.42, "rev-vdW-DF2": 3.05, "r²SCAN+rVV10 with spin–orbit coupling": 3.41, "G₀W₀ from r²SCAN, on HSE06's structure": 5.5}, "valence_band_from_the_vacuum_eV": {"HSE06": -6.1, "screened hybrid": -7.05, "r²SCAN+rVV10": -5.85, "rev-vdW-DF2": -5.58, "r²SCAN+rVV10 with spin–orbit coupling": -5.86}, "static_screening_length_in_r²SCAN+rVV10_Å": 35.6, "carriers_trapped_by_the_perfect_sheet": {"about": "In the same cells and methods, the sheet with no defect was searched for a pair of holes or of electrons that traps itself, from joined atoms and broken bonds, and in HSE06 for a single carrier, from a few distortions. A positive depth means that they are lower trapped than in the band, and a negative one that the state is metastable. No barrier to trapping was calculated, and none of this was checked against a measurement.", "states": [{"carriers": "an electron", "structure_in_HSE06": "Of the host's atoms, these have drawn apart: O–Sn from 2.22 to 3.40 Å (×2). The sheet bends by 0.2 Å across the cell. The largest moment is 0.62 μB, on Sn.", "transition": "(0/-1)", "below_the_conduction_band_eV": {"HSE06": 0.28, "screened hybrid": 0.99}}, {"carriers": "two electrons", "structure_in_HSE06": "Of the host's atoms, these have drawn together: Sn–Sn from 3.78 to 2.96 Å. Of the host's atoms, these have drawn apart: O–Sn from 2.22 to 3.37 Å (×2) and O–Sn from 2.22 to 3.41 Å (×2). The sheet bends by 0.2 Å across the cell.", "transition": "(0/-2)", "below_the_conduction_band_eV": {"HSE06": 0.14, "screened hybrid": 0.84, "r²SCAN+rVV10": -0.21}}, {"carriers": "a hole", "structure_in_HSE06": "No bond is made or broken. The largest moment is 0.52 μB, on Sn.", "transition": "(+1/0)", "above_the_valence_band_eV": {"HSE06": 0.01, "screened hybrid": 0.78}}, {"carriers": "two holes", "structure_in_HSE06": "One O lies 0.25 Å from the sheet's middle plane, with 1 O at 1.45 Å and 2 Sn at 2.18 and 2.20 Å. A site of O is empty, and around it Sn–Sn is 3.74, 3.85, 3.89, 4.02, 4.16 and 4.33 Å, against 3.54 and 3.78 Å in the perfect sheet. Of the host's atoms, these have drawn apart: O–Sn from 2.22 to 2.68 Å and O–Sn from 2.22 to 2.90 Å. The sheet bends by 0.3 Å across the cell.", "transition": "(+2/0)", "above_the_valence_band_eV": {"HSE06": -1.02, "screened hybrid": -0.39, "r²SCAN+rVV10": -1.55}}]}, "formation_energy_eV_per_formula_unit": {"HSE06": -2.35, "r²SCAN+rVV10": -2.63, "rev-vdW-DF2": -2.62}}, "formation_energy_when_neutral_eV": {"caution": "Some of these results are doubtful; see the notes after them.", "from graphite": {"HSE06": 4.87, "r²SCAN+rVV10": 4.92, "rev-vdW-DF2": 4.67}, "notes_on_the_results": {"caution": ["At the charge 0 the same atoms were 1.5 eV lower as another defect, in HSE06, which isn't counted."]}}, "energy_released_as_the_free_neutral_atom_joins_the_sheet_eV": {"HSE06": 2.82, "r²SCAN+rVV10": 2.79, "rev-vdW-DF2": 3.14}, "charge_with_the_Fermi_level_at_mid_gap": {"HSE06": "0", "screened hybrid": "0"}, "charges_stable_within_the_gap": {"HSE06": [1, 0, -1], "screened hybrid": [1, 0, -1]}, "charge_transition_levels": [{"transition": "(+1/0)", "caution": "Some of these results are doubtful; see the notes after them.", "from_the_vacuum_eV": {"HSE06": -5.2, "screened hybrid": -5.37, "r²SCAN+rVV10": -5.27, "rev-vdW-DF2": -5.04, "r²SCAN+rVV10 with spin–orbit coupling": -5.29}, "above_the_valence_band_eV": {"HSE06": 0.9, "screened hybrid": 1.69, "r²SCAN+rVV10": 0.58, "rev-vdW-DF2": 0.54, "r²SCAN+rVV10 with spin–orbit coupling": 0.57}, "below_the_conduction_band_eV": {"HSE06": 3.09, "screened hybrid": 3.93, "r²SCAN+rVV10": 2.83, "rev-vdW-DF2": 2.51, "r²SCAN+rVV10 with spin–orbit coupling": 2.84}, "notes_on_the_results": {"caution": ["At the charge +1 the same atoms were 2.2 eV lower as another defect, in HSE06, which isn't counted. At the charge 0 the same atoms were 1.5 eV lower as another defect, in HSE06, which isn't counted."]}}, {"transition": "(0/-1)", "caution": "Some of these results are doubtful; see the notes after them.", "from_the_vacuum_eV": {"HSE06": -3.71, "screened hybrid": -3.82}, "above_the_valence_band_eV": {"HSE06": 2.39, "screened hybrid": 3.24}, "below_the_conduction_band_eV": {"HSE06": 1.6, "screened hybrid": 2.38}, "notes_on_the_results": {"caution": ["At the charge 0 the same atoms were 1.5 eV lower as another defect, in HSE06, which isn't counted. At the charge -1 the same atoms were 0.4 eV lower as another defect, in HSE06, which isn't counted."]}}], "agreement_of_the_methods": "HSE06, r²SCAN+rVV10 and rev-vdW-DF2 agree on the sign of the formation energy from the elements, and span 0.25 eV, or 5% of the largest. HSE06 and screened hybrid agree on its charge at mid-gap. From the vacuum, the 4 functionals' (+1/0) levels span 0.33 eV, or 8% of HSE06's gap. From the vacuum, the 2 functionals' (0/-1) levels span 0.11 eV, or 3% of HSE06's gap.", "states": [{"charge": 1, "method": "HSE06", "net_spin_μB": 1, "structure": "One C lies 0.63 Å beyond the sheet's outer plane of atoms, in line with a site of O along the normal, with 1 O at 1.24 Å. The sheet bends by 0.4 Å across the cell.", "largest_moments_μB": ["C 0.62", "O 0.16"], "Bader_charges_e": ["C +0.53"], "one_electron_levels_in_the_gap_eV": {"HSE06": ["1.38: up, filled, 61% on C, 24% on O, 15% on Sn", "2.83: up, empty, 36% on C, 35% on Sn, 29% on O", "3.30: up, empty, 72% on Sn, 27% on O", "3.68: up, empty, 70% on Sn, 28% on O", "3.89: up, empty, 70% on Sn, 30% on O", "3.01: down, empty, 38% on Sn, 32% on C, 29% on O", "3.36: down, empty, 72% on Sn, 27% on O", "3.71 (×2): down, empty, 59% on Sn, 26% on O, 14% on C", "3.89: down, empty, 69% on Sn, 30% on O"], "r²SCAN+rVV10 with spin–orbit coupling": ["1.16: filled", "1.79: empty", "1.95: empty", "2.82: empty", "2.89 (×2): empty", "3.09 (×2): empty", "3.30 (×2): empty"]}, "charge_correction_eV": 0.73, "nearest_atoms": ["C 0.00 0.00 2.01", "O -0.01 0.01 0.76", "Sn 2.58 0.01 1.38", "Sn -2.60 0.02 1.38", "O 2.04 -1.65 0.11", "O 2.04 1.68 0.12", "O -2.06 -1.65 0.11", "O -2.04 1.68 0.12", "Sn -0.01 -1.75 -0.89", "Sn 0.00 1.78 -0.88"], "next_states_found": [{"higher_by_eV": {"HSE06": 0.11}, "net_spin_μB": 1, "structure": "One C lies 1.34 Å beyond the sheet's outer plane of atoms, in line with a site of O along the normal, with 2 Sn at 2.20 Å. Of the host's atoms, these have drawn together: Sn–Sn from 3.78 to 2.99 Å. The sheet bends by 0.5 Å across the cell."}]}, {"charge": 0, "method": "HSE06", "net_spin_μB": 2, "structure": "One Sn lies 0.69 Å outwards and 0.73 Å sideways from a site of Sn, with 2 O at 2.15 and 2.20 Å and 1 C at 2.20 Å. From it, that site's other neighbours are 1 O at 3.04 Å. One O lies 0.83 Å along the normal and 0.61 Å sideways from a site of O, with 3 Sn at 2.07 and 2.12 (×2) Å. One C lies 0.21 Å beyond the sheet's outer plane of atoms, with 1 O at 1.29 Å and 1 Sn at 2.20 Å. Those two sites are 2.22 Å apart. Of the host's atoms, these have drawn apart: O–Sn from 2.22 to 2.67 Å. The sheet bends by 0.2 Å across the cell.", "largest_moments_μB": ["C 0.98", "O 0.27", "Sn 0.26", "Sn 0.16", "Sn 0.06"], "Bader_charges_e": ["Sn +1.16", "O -1.34", "C +0.12"], "one_electron_levels_in_the_gap_eV": {"HSE06": ["0.07: up, filled, 60% on Sn, 40% on O", "0.97: up, filled, 44% on C, 30% on Sn, 26% on O", "1.29: up, filled, 42% on C, 33% on Sn, 25% on O", "3.69: up, empty, 71% on Sn, 27% on O", "3.78: up, empty, 69% on Sn, 27% on O", "0.12: down, filled, 60% on Sn, 37% on O", "3.04: down, empty, 48% on Sn, 29% on C, 23% on O", "3.37: down, empty, 54% on Sn, 23% on C, 23% on O", "3.78: down, empty, 71% on Sn, 27% on O"], "r²SCAN+rVV10 with spin–orbit coupling": ["0.08: filled", "0.15: filled", "0.95: filled", "1.23: filled", "2.35: empty", "2.76: empty", "3.10: empty", "3.18: empty", "3.21: empty"]}, "nearest_atoms": ["Sn -1.26 0.75 1.98", "O 1.45 0.10 -0.83", "C 0.00 -0.96 1.43", "O -0.36 -1.72 0.45", "O -2.68 0.11 0.50", "Sn 2.54 0.02 0.98", "Sn 1.02 -1.87 -1.33", "Sn 0.92 2.12 -1.20", "O -0.72 2.05 0.28", "O 2.70 2.24 0.04", "O 2.69 -2.09 -0.01", "O 4.46 0.02 -0.15", "Sn -2.69 -1.61 -0.86", "Sn -0.90 -4.01 1.36", "Sn -2.70 1.87 -0.94", "Sn -0.94 4.08 1.23"], "next_states_found": [{"higher_by_eV": {"HSE06": 0.01}, "net_spin_μB": 0, "structure": "One Sn lies 0.77 Å outwards and 1.01 Å sideways from a site of Sn, with 2 O at 2.13 Å, 1 C at 2.31 Å and 1 Sn at 3.33 Å. From it, that site's other neighbours are 1 O at 3.60 Å. One O lies 1.17 Å along the normal and 0.21 Å sideways from a site of O, with 1 C at 1.24 Å and 1 Sn at 2.37 Å. From it, that site's other neighbours are 2 Sn at 2.51 and 3.33 Å. One C lies 0.42 Å outwards and 1.34 Å sideways from a site of Sn, with 1 O at 1.24 Å and 2 Sn at 2.31 and 2.34 Å. Those two sites are 2.22 Å apart. Of the host's atoms, these have drawn apart: O–Sn from 2.22 to 3.08 Å and O–Sn from 2.22 to 3.18 Å. The sheet bends by 0.5 Å across the cell."}, {"higher_by_eV": {"HSE06": 0.5}, "net_spin_μB": 2, "structure": "One C lies 0.50 Å beyond the sheet's outer plane of atoms, with 1 O at 1.32 Å and 1 Sn at 2.20 Å. Of the host's atoms, these have drawn apart: O–Sn from 2.22 to 2.94 Å. The sheet bends by 0.4 Å across the cell."}]}, {"charge": -1, "method": "HSE06", "net_spin_μB": 1, "structure": "One Sn lies 0.67 Å outwards and 0.65 Å sideways from a site of Sn, with 2 O at 2.14 and 2.23 Å and 1 C at 2.19 Å. From it, that site's other neighbours are 1 O at 3.01 Å. One O lies 0.77 Å along the normal and 0.66 Å sideways from a site of O, with 3 Sn at 2.09 (×2) and 2.14 Å. One C lies 0.04 Å beyond the sheet's outer plane of atoms, with 1 O at 1.37 Å and 2 Sn at 2.19 and 2.26 Å. Those two sites are 2.22 Å apart. Of the host's atoms, these have drawn apart: O–Sn from 2.22 to 3.11 Å and O–Sn from 2.22 to 3.12 Å. The sheet bends by 0.2 Å across the cell.", "largest_moments_μB": ["C 0.55", "O 0.13", "Sn 0.08", "Sn 0.07"], "Bader_charges_e": ["Sn +1.05", "O -1.33", "C -0.28"], "one_electron_levels_in_the_gap_eV": {"HSE06": ["0.11: up, filled, 61% on Sn, 39% on O", "0.24: up, filled, 60% on Sn, 40% on O", "1.02: up, filled, 48% on C, 27% on O, 26% on Sn", "1.17: up, filled, 48% on Sn, 32% on C, 20% on O", "3.75: up, empty, 71% on Sn, 25% on O", "3.87: up, empty, 70% on Sn, 28% on O", "0.12: down, filled, 61% on Sn, 39% on O", "0.24: down, filled, 60% on Sn, 40% on O", "1.30: down, filled, 52% on Sn, 28% on C, 19% on O", "3.17: down, empty, 47% on Sn, 29% on C, 24% on O", "3.85: down, empty, 71% on Sn, 27% on O", "3.92: down, empty, 69% on Sn, 27% on O"]}, "charge_correction_eV": 0.71, "nearest_atoms": ["Sn -1.59 0.66 1.96", "O 1.24 0.16 -0.81", "C -0.24 -0.91 1.25", "O -0.71 -1.58 0.16", "Sn 1.90 -0.21 1.20", "O -3.02 0.10 0.46", "Sn 0.68 2.14 -1.22", "Sn 0.82 -1.80 -1.41", "O -1.05 2.04 0.30", "O 2.47 -1.99 0.02", "O 2.53 2.48 -0.25", "Sn -1.06 -3.81 1.29", "Sn -2.92 -1.58 -0.92", "Sn -2.98 1.89 -0.93", "O 4.52 0.13 -0.44", "O 0.60 -3.96 -0.06"], "next_states_found": [{"higher_by_eV": {"HSE06": 0.43}, "net_spin_μB": 1, "structure": "One C lies 0.97 Å beyond the sheet's outer plane of atoms, in a hollow, with 3 Sn at 2.12 and 2.27 (×2) Å. Of the host's atoms, these have drawn apart: O–Sn from 2.22 to 2.99 Å, O–Sn from 2.22 to 3.14 Å, O–Sn from 2.22 to 3.23 Å, O–Sn from 2.22 to 3.27 Å and O–Sn from 2.22 to 3.36 Å. The sheet bends by 0.2 Å across the cell."}, {"higher_by_eV": {"HSE06": 0.48}, "net_spin_μB": 1, "structure": "One C lies 0.96 Å beyond the sheet's outer plane of atoms, in a hollow, with 3 Sn at 2.12 and 2.29 (×2) Å. Of the host's atoms, these have drawn apart: O–Sn from 2.22 to 3.09 Å, O–Sn from 2.22 to 3.10 Å, O–Sn from 2.22 to 3.15 Å and O–Sn from 2.22 to 3.16 Å."}]}], "lowest_neutral_shapes_of_the_search": [{"method": "r²SCAN+rVV10, roughly, in the small cell", "above_the_lowest_eV": 0.0, "net_spin_μB": 0, "structure": "One Sn lies 0.63 Å outwards and 0.89 Å sideways from a site of Sn, with 2 O at 2.14 and 2.16 Å, 1 C at 2.33 Å and 1 Sn at 3.29 Å. From it, that site's other neighbours are 2 O at 2.92 and 3.50 Å. One C lies 0.26 Å beyond the sheet's outer plane of atoms, with 1 O at 1.27 Å and 1 Sn at 2.33 Å. Of the host's atoms, these have drawn apart: O–Sn from 2.21 to 3.14 Å. The sheet bends by 0.3 Å across the cell."}, {"method": "r²SCAN+rVV10, roughly, in the small cell", "above_the_lowest_eV": 0.05, "net_spin_μB": 0, "structure": "One Sn lies 0.34 Å outwards and 0.86 Å sideways from a site of Sn, with 3 O at 2.17 (×2) and 2.36 Å, 1 C at 2.42 Å and 1 Sn at 3.21 Å. One O lies 1.39 Å along the normal and 0.27 Å sideways from a site of O, with 1 C at 1.19 Å and 1 Sn at 2.38 Å. From it, that site's other neighbours are 4 O at 2.73, 2.78, 3.00 and 3.05 Å and 2 Sn at 2.87 and 3.00 Å. One C lies 1.15 Å outwards and 1.38 Å sideways from a site of Sn, with 1 O at 1.19 Å and 1 Sn at 2.42 Å. Those two sites are 2.21 Å apart. The sheet bends by 0.4 Å across the cell."}, {"method": "r²SCAN+rVV10, roughly, in the small cell", "above_the_lowest_eV": 0.16, "net_spin_μB": 0, "structure": "One Sn lies 0.70 Å outwards and 0.99 Å sideways from a site of Sn, with 2 O at 2.19 and 2.29 Å, 1 C at 2.24 Å and 1 Sn at 3.27 Å. From it, that site's other neighbours are 1 O at 3.49 Å. One O lies 1.17 Å along the normal and 0.69 Å sideways from a site of O, with 1 C at 1.22 Å and 1 Sn at 2.38 Å. From it, that site's other neighbours are 2 Sn at 2.48 and 3.33 Å and 4 O at 2.59, 2.89, 2.96 and 3.17 Å. One C lies 0.81 Å outwards and 1.29 Å sideways from a site of Sn, with 1 O at 1.22 Å and 1 Sn at 2.24 Å. Those two sites are 2.21 Å apart. The sheet bends by 0.2 Å across the cell."}, {"method": "r²SCAN+rVV10, roughly, in the small cell", "above_the_lowest_eV": 0.61, "net_spin_μB": 0, "structure": "One C lies 1.41 Å beyond the sheet's outer plane of atoms, in line with a site of O along the normal, with 2 Sn at 2.13 Å. Of the host's atoms, these have drawn together: Sn–Sn from 3.76 to 2.94 Å. The sheet bends by 0.4 Å across the cell."}], "the_same_neutral_atoms_as_another_defect": {"lower_by_eV": {"HSE06": 1.52, "r²SCAN+rVV10": 1.22}, "method": "HSE06", "net_spin_μB": 0, "structure": "One O lies 3.81 Å beyond the sheet's outer plane of atoms, with 1 C at 1.12 Å. One C lies 2.69 Å beyond the sheet's outer plane of atoms, with 1 O at 1.12 Å. A site of O is empty, and around it Sn–Sn is 3.27, 3.40, 3.46, 3.57 (×2) and 3.61 Å, against 3.54 and 3.78 Å in the perfect sheet. No covalent bond's length joins the OC to the sheet. The sheet bends by 0.2 Å across the cell."}, "run_times": ["r²SCAN+rVV10 single point in our DFT code (64 atoms): 26 s on 4 vCPUs (AMD EPYC).", "r²SCAN+rVV10 rough relaxations of the search, up to eight in turn, in our DFT code, 25 runs (65 atoms): 247 to 3,254 s each on 4 vCPUs (AMD EPYC 9755).", "relaxations with a learned potential, and not DFT (65 atoms): 16 s on one shared H100.", "r²SCAN+rVV10 single point in our DFT code, 7 runs (100 to 101 atoms): 32 to 223 s each on 16 vCPUs (AMD EPYC, AMD EPYC 9755).", "r²SCAN+rVV10 relaxation in our DFT code, 14 runs (101 atoms): 192 to 667 s each on 16 vCPUs (AMD EPYC 9755).", "HSE06 single point in our DFT code (100 atoms): 16 s on one H200.", "HSE06 relaxation in our DFT code, 24 runs (101 atoms): 15 to 80 s each on one H100.", "r²SCAN+rVV10 search for a lower electronic state in our DFT code, 9 runs (101 atoms): 267 to 507 s each on 16 vCPUs (AMD EPYC 9755).", "HSE06 search for a lower electronic state in our DFT code, 8 runs (101 atoms): 34 to 73 s each on one H100.", "screened hybrid single point in our DFT code (100 atoms): 31 s on one H200.", "screened hybrid single point with a search for a lower electronic state in our DFT code, 5 runs (101 atoms): 48 to 176 s each on one H100.", "rev-vdW-DF2 single point in our DFT code (100 atoms): 28 s on 16 vCPUs (AMD EPYC).", "rev-vdW-DF2 relaxation with a search for a lower electronic state in our DFT code, 5 runs (101 atoms): 181 to 442 s each on 16 vCPUs (AMD EPYC 9755).", "r²SCAN+rVV10 spin–orbit single point in our DFT code (100 atoms): 14 s on one H100.", "r²SCAN+rVV10 spin–orbit single point with a search for a lower electronic state in our DFT code, 5 runs (101 atoms): 14 to 37 s each on one H100."]}